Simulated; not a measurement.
{"material": "Ni₃Sb on CdS(0001)", "family": "metallic compounds on III–V and II–VI semiconductors", "design": {"semiconductor": "CdS", "face": "(0001)", "contact": "Ni3Sb"}, "name": "Ni₃Sb on CdS(0001)", "semiconductor": "CdS", "semiconductor_face": "(0001)", "contact": "Ni3Sb", "contact_structure": "relaxed from COD 1537947", "contact_space_group": "Pmmn", "spin": "none, so any magnetic order is left out", "terminating_element": null, "segregated_element": null, "method": "Periodic cells of alternating semiconductor and contact, each with two interfaces and its own orientation of the contact, which takes the strain. The learned potential PET-MAD chose each cell's endings and arrangement. Our DFT code then relaxed all but the semiconductor's middle in r²SCAN (PAW, 480 eV). A barrier joins r²SCAN's Fermi level to the bulk's HSE06 band edges through the electrostatic potential in that middle, with spin–orbit coupling in the valence edge. It is the named face's, and the interface energy is the mean of that face's and the opposite one's. The interface energy is against the bulk semiconductor and the strained contact, whose strain energy is the learned potential's, at the chemical potentials given, which are in the middle of any range that is left free, and against the pure element for any added atoms. That with no reservoir has each cell at the potentials that favour it least, of those that the two crystals allow. A relaxation has settled once its forces are under 0.12 eV/Å and the next step promises under 0.03 eV, or once they are under 0.35 eV/Å and two steps have gained under 0.03 eV.", "check_against_measurements": {"summary": "This method failed its comparison with measurements on such contacts. Against 47 published barriers of cleanly laid contacts on III–V crystals, nearly all pure metals and two on an antimony-covered face, it was 0.30 eV off (root mean square), and 0.19 eV too low on average. The difference between two contacts on one crystal was 0.22 eV off, which is worse than the 0.17 eV of predicting none, though the difference between two semiconductors under one metal did beat that. These compounds, the ordered alloys and interface energies are unchecked. So these values are this method's, and aren't known to be a real contact's.", "properties": {}}, "notes": ["on this polar face the barrier is rough, as the potential's slope in the semiconductor's middle is followed in a straight line to the face", "every interface is clean and at 0 K; the search lets the outer 3 to 4 Å of each crystal mix, which for a reactive metal can take up most or all of the contact, as that may be only 11 Å thick", "the search is short and can miss the lowest arrangement, and the barriers have no image lowering or band bending", "the k-mesh is shifted to leave out the zone's centre, so states at a band's very edge aren't sampled; a negative barrier means that the Fermi level lies in the band, and its size is rough", "VASP supplied the band edges' small steps from the k-mesh to the true extrema, and the spin–orbit shift", "the search could add or remove outer atoms, so the element that meets the contact needn't be the one that usually ends this face", "the comparison with measurements above has no II–VI crystal; in a separate one, electron barriers on ZnS, ZnTe and CdTe were nearly 0.4 eV too low"], "electron_barrier_eV": 0.35, "hole_barrier_eV": 1.81, "hse06_band_gap_eV": 2.16, "interface_energy_J_per_m2": 0.23, "interface_energy_with_no_reservoir_J_per_m2": 0.29, "values_are": "means over the cells", "cells_without_a_result": 0, "barrier_standard_error_eV": 0.1, "barrier_standard_error_is": "from the 0.14 eV by which such a contact's cells usually scatter", "chemical_potentials_against_the_elements_eV": {"Cd": -0.81, "S": -0.81, "Ni": -0.07, "Sb": -0.2}, "cells": [{"contact_face": "(011)", "contact_strains_percent": [4.4, -1.8], "area_angstrom2": 60.2, "formula": "Cd32Ni41S32Sb16", "electron_barrier_eV": 0.34, "hole_barrier_eV": 1.83, "interface_energy_J_per_m2": 0.34, "rough_electron_barrier_at_the_opposite_face_eV": 0.41, "k_mesh": [4, 4, 1], "largest_force_eV_per_angstrom": 0.072, "relaxation_settled": true, "thickest_mixed_layer_angstrom": 0.0, "contact_atoms": 57, "contact_atoms_over_3.6_angstrom_from_the_semiconductors": 44, "structure_from_the_learned_potential": {"lattice_angstrom": [[8.341, 0.0, 0.0], [-4.17, 7.223, 0.0], [5.053, -1.937, 39.925]], "species": ["Ni", "Ni", "Ni", "Ni", "Ni", "Ni", "Sb", "Sb", "Sb", "Sb", "Ni", "Ni", "Ni", "Ni", "S", "S", "S", "S", "Cd", "Cd", "Cd", "Cd", "S", "S", "S", "S", "Cd", "Cd", "Cd", "Cd", "S", "S", "S", "S", "Cd", "Cd", "Cd", "Cd", "S", "S", "S", "S", "Cd", "Cd", "Cd", "Cd", "S", "S", "S", "S", "Cd", "Cd", "Cd", "Cd", "S", "S", "S", "S", "Cd", "Cd", "Cd", "Cd", "S", "S", "S", "S", "Cd", "Cd", "Cd", "Cd", "S", "S", "S", "S", "Cd", "Cd", "Cd", "Cd", "Ni", "Sb", "Sb", "Sb", "Sb", "Ni", "Ni", "Ni", "Ni", "Ni", "Ni", "Ni", "Ni", "Ni", "Ni", "Ni", "Ni", "Sb", "Sb", "Sb", "Sb", "Ni", "Ni", "Ni", "Ni", "Ni", "Ni", "Ni", "Ni", "Ni", "Ni", "Ni", "Ni", "Sb", "Sb", "Sb", "Sb", "Ni", "Ni", "Ni", "Ni", "Ni", "Ni"], "cartesian_positions_angstrom": [[2.156, 6.083, -16.794], [4.236, 2.468, -16.778], [6.462, 1.345, -16.295], [4.375, 4.959, -16.295], [-0.039, 4.816, -15.866], [2.046, 1.204, -15.849], [2.217, 3.709, -15.383], [4.302, 0.098, -15.383], [4.11, 7.212, -15.042], [6.193, 3.599, -15.04], [-2.03, 6.073, -14.631], [0.053, 2.464, -14.631], [4.113, 2.396, -14.363], [2.032, 6.009, -14.376], [-2.085, 6.041, -12.382], [-0.0, 2.43, -12.382], [4.153, 2.417, -12.185], [2.067, 6.028, -12.196], [-2.058, 3.65, -11.43], [-4.146, 7.26, -11.433], [-0.046, 7.215, -11.406], [2.038, 3.606, -11.406], [6.257, 3.623, -8.891], [4.171, 7.234, -8.894], [-0.011, 7.226, -8.864], [2.074, 3.615, -8.864], [4.168, 2.417, -8.052], [2.084, 6.029, -8.052], [-2.095, 6.025, -8.039], [-0.01, 2.413, -8.039], [2.085, 6.019, -5.5], [4.17, 2.408, -5.5], [-2.085, 6.019, -5.5], [0.0, 2.408, -5.5], [0.0, 0.0, -4.666], [-2.085, 3.612, -4.666], [4.17, 0.0, -4.666], [2.085, 3.612, -4.666], [0.0, 0.0, -2.112], [-2.085, 3.612, -2.112], [4.17, 0.0, -2.112], [2.085, 3.612, -2.112], [2.085, 6.019, -1.277], [4.17, 2.408, -1.277], [-2.085, 6.019, -1.277], [0.0, 2.408, -1.277], [2.085, 6.019, 1.277], [4.17, 2.408, 1.277], [-2.085, 6.019, 1.277], [0.0, 2.408, 1.277], [0.0, 0.0, 2.112], [-2.085, 3.612, 2.112], [4.17, 0.0, 2.112], [2.085, 3.612, 2.112], [0.0, 0.0, 4.666], [-2.085, 3.612, 4.666], [4.17, 0.0, 4.666], [2.085, 3.612, 4.666], [2.085, 6.019, 5.5], [4.17, 2.408, 5.5], [-2.085, 6.019, 5.5], [0.0, 2.408, 5.5], [2.074, 6.003, 8.045], [4.174, 2.4, 8.064], [0.001, 2.402, 8.062], [-2.081, 6.008, 8.062], [-2.083, 3.603, 8.845], [4.158, 7.205, 8.847], [2.089, 3.607, 8.877], [0.007, 7.214, 8.878], [4.13, 7.186, 11.388], [2.084, 3.591, 11.431], [-0.01, 7.215, 11.431], [6.236, 3.583, 11.482], [2.04, 1.168, 12.287], [0.044, 4.828, 12.347], [4.101, 4.827, 12.384], [6.243, 1.111, 12.387], [6.244, 3.589, 13.861], [-2.014, 6.123, 14.431], [0.14, 2.393, 14.432], [2.058, 5.985, 14.714], [4.092, 2.345, 14.725], [4.284, 4.85, 15.154], [6.358, 1.258, 15.155], [-0.109, 4.736, 15.422], [1.996, 1.136, 15.614], [2.126, 3.63, 16.026], [4.222, 0.002, 16.027], [6.063, 3.485, 16.358], [3.94, 7.074, 16.39], [-2.1, 6.008, 16.89], [-0.002, 2.374, 16.891], [3.813, 2.185, 17.315], [1.711, 5.787, 17.307], [4.015, 4.716, 17.697], [6.107, 1.094, 17.697], [1.642, 0.93, 18.158], [-0.44, 4.544, 18.094], [1.863, 3.468, 18.545], [-0.22, 7.077, 18.545], [5.67, 3.258, 18.991], [3.574, 6.863, 19.033], [-0.391, 2.164, 19.407], [-2.477, 5.778, 19.408], [3.478, 1.992, 19.835], [1.393, 5.603, 19.825], [3.682, 4.518, 20.226], [5.768, 0.906, 20.226], [1.217, 0.686, 20.706], [-0.863, 4.301, 20.674], [1.446, 3.227, 21.091], [-0.638, 6.837, 21.091], [3.226, 6.661, 21.542], [5.319, 3.054, 21.52], [-0.723, 1.975, 21.927], [-2.807, 5.585, 21.927], [3.09, 1.768, 22.386], [1.004, 5.38, 22.382], [5.369, 0.676, 22.834], [3.284, 4.288, 22.834]]}, "structure_relaxed_in_r2scan": {"lattice_angstrom": [[8.341, 0.0, 0.0], [-4.17, 7.223, 0.0], [5.083, -1.934, 39.921]], "species": ["Ni", "Ni", "Ni", "Ni", "Ni", "Ni", "Sb", "Sb", "Sb", "Sb", "Ni", "Ni", "Ni", "Ni", "S", "S", "S", "S", "Cd", "Cd", "Cd", "Cd", "S", "S", "S", "S", "Cd", "Cd", "Cd", "Cd", "S", "S", "S", "S", "Cd", "Cd", "Cd", "Cd", "S", "S", "S", "S", "Cd", "Cd", "Cd", "Cd", "S", "S", "S", "S", "Cd", "Cd", "Cd", "Cd", "S", "S", "S", "S", "Cd", "Cd", "Cd", "Cd", "S", "S", "S", "S", "Cd", "Cd", "Cd", "Cd", "S", "S", "S", "S", "Cd", "Cd", "Cd", "Cd", "Ni", "Sb", "Sb", "Sb", "Sb", "Ni", "Ni", "Ni", "Ni", "Ni", "Ni", "Ni", "Ni", "Ni", "Ni", "Ni", "Ni", "Sb", "Sb", "Sb", "Sb", "Ni", "Ni", "Ni", "Ni", "Ni", "Ni", "Ni", "Ni", "Ni", "Ni", "Ni", "Ni", "Sb", "Sb", "Sb", "Sb", "Ni", "Ni", "Ni", "Ni", "Ni", "Ni"], "cartesian_positions_angstrom": [[2.151, 6.082, -16.79], [4.234, 2.47, -16.782], [6.469, 1.348, -16.277], [4.384, 4.963, -16.279], [-0.044, 4.818, -15.866], [2.044, 1.209, -15.854], [2.207, 3.714, -15.388], [4.294, 0.1, -15.392], [4.116, 7.215, -15.07], [6.198, 3.603, -15.067], [-2.041, 6.068, -14.614], [0.04, 2.456, -14.614], [4.116, 2.41, -14.379], [2.031, 6.023, -14.385], [-2.082, 6.039, -12.372], [0.001, 2.428, -12.373], [4.165, 2.425, -12.2], [2.081, 6.036, -12.204], [-2.053, 3.647, -11.428], [-4.138, 7.258, -11.43], [-0.033, 7.222, -11.427], [2.051, 3.611, -11.427], [6.256, 3.624, -8.881], [4.17, 7.236, -8.882], [-0.011, 7.23, -8.867], [2.074, 3.619, -8.867], [4.163, 2.419, -8.058], [2.078, 6.03, -8.057], [-2.092, 6.03, -8.046], [-0.007, 2.418, -8.046], [2.085, 6.019, -5.5], [4.17, 2.408, -5.5], [-2.085, 6.019, -5.5], [0.0, 2.408, -5.5], [0.0, 0.0, -4.666], [-2.085, 3.612, -4.666], [4.17, 0.0, -4.666], [2.085, 3.612, -4.666], [0.0, 0.0, -2.112], [-2.085, 3.612, -2.112], [4.17, 0.0, -2.112], [2.085, 3.612, -2.112], [2.085, 6.019, -1.277], [4.17, 2.408, -1.277], [-2.085, 6.019, -1.277], [0.0, 2.408, -1.277], [2.085, 6.019, 1.277], [4.17, 2.408, 1.277], [-2.085, 6.019, 1.277], [0.0, 2.408, 1.277], [0.0, 0.0, 2.112], [-2.085, 3.612, 2.112], [4.17, 0.0, 2.112], [2.085, 3.612, 2.112], [0.0, 0.0, 4.666], [-2.085, 3.612, 4.666], [4.17, 0.0, 4.666], [2.085, 3.612, 4.666], [2.085, 6.019, 5.5], [4.17, 2.408, 5.5], [-2.085, 6.019, 5.5], [0.0, 2.408, 5.5], [2.07, 6.001, 8.038], [4.166, 2.397, 8.054], [-0.001, 2.401, 8.05], [-2.084, 6.01, 8.049], [-2.086, 3.601, 8.849], [4.156, 7.204, 8.845], [2.086, 3.604, 8.887], [0.004, 7.212, 8.884], [4.118, 7.186, 11.371], [2.072, 3.589, 11.429], [-0.017, 7.21, 11.425], [6.227, 3.59, 11.442], [2.032, 1.161, 12.306], [0.024, 4.818, 12.37], [4.106, 4.828, 12.38], [6.241, 1.132, 12.375], [6.225, 3.579, 13.828], [-2.057, 6.102, 14.461], [0.091, 2.362, 14.473], [2.004, 5.959, 14.783], [4.078, 2.344, 14.789], [4.241, 4.836, 15.132], [6.309, 1.236, 15.134], [-0.158, 4.711, 15.424], [1.987, 1.134, 15.592], [2.113, 3.631, 16.083], [4.214, -0.012, 16.084], [6.034, 3.48, 16.372], [3.928, 7.083, 16.372], [-2.08, 6.023, 16.918], [0.021, 2.393, 16.929], [3.806, 2.183, 17.361], [1.713, 5.792, 17.364], [4.031, 4.726, 17.676], [6.123, 1.106, 17.678], [1.642, 0.929, 18.149], [-0.441, 4.545, 18.099], [1.877, 3.464, 18.574], [-0.213, 7.078, 18.574], [5.679, 3.26, 18.994], [3.584, 6.866, 19.028], [-0.392, 2.152, 19.414], [-2.474, 5.769, 19.407], [3.508, 2.008, 19.856], [1.418, 5.62, 19.848], [3.703, 4.529, 20.212], [5.789, 0.919, 20.215], [1.245, 0.7, 20.699], [-0.836, 4.312, 20.676], [1.468, 3.236, 21.102], [-0.619, 6.847, 21.102], [3.242, 6.667, 21.544], [5.333, 3.059, 21.527], [-0.701, 1.981, 21.919], [-2.787, 5.59, 21.916], [3.106, 1.775, 22.371], [1.014, 5.385, 22.364], [5.408, 0.684, 22.83], [3.323, 4.299, 22.828]]}}, {"contact_face": "(110)", "contact_strains_percent": [6.7, -6.9], "area_angstrom2": 60.2, "formula": "Cd32Ni41S32Sb16", "electron_barrier_eV": 0.36, "hole_barrier_eV": 1.8, "interface_energy_J_per_m2": 0.12, "rough_electron_barrier_at_the_opposite_face_eV": 0.49, "k_mesh": [4, 4, 1], "largest_force_eV_per_angstrom": 0.058, "relaxation_settled": true, "thickest_mixed_layer_angstrom": 0.0, "contact_atoms": 57, "contact_atoms_over_3.6_angstrom_from_the_semiconductors": 44, "structure_from_the_learned_potential": {"lattice_angstrom": [[8.341, 0.0, 0.0], [-4.17, 7.223, 0.0], [-3.99, 0.09, 39.791]], "species": ["Ni", "Ni", "Ni", "Ni", "Ni", "Ni", "Ni", "Ni", "Sb", "Sb", "Sb", "Sb", "Ni", "Ni", "Ni", "Ni", "S", "S", "S", "S", "Cd", "Cd", "Cd", "Cd", "S", "S", "S", "S", "Cd", "Cd", "Cd", "Cd", "S", "S", "S", "S", "Cd", "Cd", "Cd", "Cd", "S", "S", "S", "S", "Cd", "Cd", "Cd", "Cd", "S", "S", "S", "S", "Cd", "Cd", "Cd", "Cd", "S", "S", "S", "S", "Cd", "Cd", "Cd", "Cd", "S", "S", "S", "S", "Cd", "Cd", "Cd", "Cd", "S", "S", "S", "S", "Cd", "Cd", "Cd", "Cd", "Ni", "Sb", "Sb", "Sb", "Sb", "Ni", "Ni", "Ni", "Ni", "Ni", "Ni", "Ni", "Ni", "Ni", "Ni", "Ni", "Ni", "Sb", "Sb", "Sb", "Sb", "Ni", "Ni", "Ni", "Ni", "Ni", "Ni", "Ni", "Ni", "Ni", "Ni", "Ni", "Ni", "Sb", "Sb", "Sb", "Sb", "Ni", "Ni", "Ni", "Ni"], "cartesian_positions_angstrom": [[0.035, 2.324, -16.898], [2.009, 6.126, -16.884], [4.093, 2.513, -16.89], [-2.052, 5.935, -16.887], [2.022, 3.704, -15.998], [6.281, 3.543, -16.01], [4.106, 0.092, -16.001], [4.199, 7.155, -15.999], [2.037, 1.267, -15.126], [4.183, 4.775, -15.124], [6.267, 1.162, -15.128], [-0.05, 4.879, -15.131], [-0.04, 2.454, -14.485], [2.086, 5.994, -14.475], [4.173, 2.382, -14.479], [-2.124, 6.066, -14.476], [4.17, 2.4, -12.276], [-0.024, 2.439, -12.281], [-2.108, 6.051, -12.274], [2.084, 6.011, -12.273], [2.082, 3.604, -11.414], [6.233, 3.642, -11.414], [8.317, 0.032, -11.415], [-0.002, 7.217, -11.412], [2.081, 3.611, -8.875], [6.246, 3.621, -8.875], [4.161, 7.233, -8.875], [-0.004, 7.224, -8.874], [2.081, 6.019, -8.047], [-0.01, 2.417, -8.047], [4.166, 2.408, -8.047], [-2.095, 6.029, -8.047], [2.085, 6.019, -5.5], [4.17, 2.408, -5.5], [-2.085, 6.019, -5.5], [0.0, 2.408, -5.5], [0.0, 0.0, -4.666], [-2.085, 3.612, -4.666], [4.17, 0.0, -4.666], [2.085, 3.612, -4.666], [0.0, 0.0, -2.112], [-2.085, 3.612, -2.112], [4.17, 0.0, -2.112], [2.085, 3.612, -2.112], [2.085, 6.019, -1.277], [4.17, 2.408, -1.277], [-2.085, 6.019, -1.277], [0.0, 2.408, -1.277], [2.085, 6.019, 1.277], [4.17, 2.408, 1.277], [-2.085, 6.019, 1.277], [0.0, 2.408, 1.277], [0.0, 0.0, 2.112], [-2.085, 3.612, 2.112], [4.17, 0.0, 2.112], [2.085, 3.612, 2.112], [0.0, 0.0, 4.666], [-2.085, 3.612, 4.666], [4.17, 0.0, 4.666], [2.085, 3.612, 4.666], [2.085, 6.019, 5.5], [4.17, 2.408, 5.5], [-2.085, 6.019, 5.5], [0.0, 2.408, 5.5], [-2.069, 6.023, 8.05], [4.195, 2.407, 8.062], [2.101, 6.022, 8.062], [0.013, 2.405, 8.061], [2.104, 3.608, 8.799], [0.011, 7.219, 8.879], [-2.065, 3.626, 8.877], [-4.148, 7.219, 8.879], [-2.038, 3.626, 11.423], [0.001, 7.238, 11.427], [4.196, 7.205, 11.426], [2.108, 3.622, 11.442], [4.26, 2.412, 12.333], [-0.013, 2.35, 12.346], [2.078, 6.108, 12.349], [-2.058, 6.013, 12.384], [2.12, 3.603, 13.771], [2.208, 1.1, 14.566], [4.162, 5.0, 14.547], [0.002, 4.755, 14.579], [6.234, 1.319, 14.593], [0.144, 2.311, 15.26], [4.125, 2.606, 15.264], [2.008, 6.134, 15.294], [-2.006, 5.926, 15.346], [-4.065, 7.135, 16.171], [4.153, 0.216, 16.176], [-1.92, 3.48, 16.184], [2.063, 3.778, 16.216], [6.429, 1.047, 17.1], [4.376, 4.677, 17.043], [2.022, 1.419, 17.075], [-0.033, 5.082, 17.077], [4.346, 2.297, 17.841], [2.283, 5.896, 17.874], [-0.022, 2.644, 17.854], [-2.102, 6.244, 17.897], [-0.014, 0.278, 18.74], [-2.108, 3.864, 18.747], [2.29, 3.47, 18.723], [0.222, 7.098, 18.74], [2.305, 1.115, 19.583], [0.22, 4.733, 19.579], [4.199, 5.068, 19.566], [6.281, 1.448, 19.585], [0.251, 2.325, 20.397], [-1.824, 5.928, 20.419], [4.215, 2.686, 20.384], [2.135, 6.299, 20.408], [-1.852, 3.558, 21.258], [0.24, -0.047, 21.252], [2.154, 3.854, 21.243], [4.241, 0.245, 21.255], [2.154, 1.455, 22.124], [0.072, 5.063, 22.129], [4.41, 4.768, 22.118], [6.502, 1.151, 22.127]]}, "structure_relaxed_in_r2scan": {"lattice_angstrom": [[8.341, 0.0, 0.0], [-4.17, 7.223, 0.0], [-4.02, 0.098, 39.792]], "species": ["Ni", "Ni", "Ni", "Ni", "Ni", "Ni", "Ni", "Ni", "Sb", "Sb", "Sb", "Sb", "Ni", "Ni", "Ni", "Ni", "S", "S", "S", "S", "Cd", "Cd", "Cd", "Cd", "S", "S", "S", "S", "Cd", "Cd", "Cd", "Cd", "S", "S", "S", "S", "Cd", "Cd", "Cd", "Cd", "S", "S", "S", "S", "Cd", "Cd", "Cd", "Cd", "S", "S", "S", "S", "Cd", "Cd", "Cd", "Cd", "S", "S", "S", "S", "Cd", "Cd", "Cd", "Cd", "S", "S", "S", "S", "Cd", "Cd", "Cd", "Cd", "S", "S", "S", "S", "Cd", "Cd", "Cd", "Cd", "Ni", "Sb", "Sb", "Sb", "Sb", "Ni", "Ni", "Ni", "Ni", "Ni", "Ni", "Ni", "Ni", "Ni", "Ni", "Ni", "Ni", "Sb", "Sb", "Sb", "Sb", "Ni", "Ni", "Ni", "Ni", "Ni", "Ni", "Ni", "Ni", "Ni", "Ni", "Ni", "Ni", "Sb", "Sb", "Sb", "Sb", "Ni", "Ni", "Ni", "Ni"], "cartesian_positions_angstrom": [[0.05, 2.306, -16.907], [1.998, 6.141, -16.902], [4.081, 2.523, -16.902], [-2.035, 5.92, -16.899], [2.018, 3.717, -15.984], [6.287, 3.526, -15.989], [4.1, 0.109, -15.983], [4.209, 7.139, -15.975], [2.034, 1.278, -15.161], [4.195, 4.757, -15.155], [6.279, 1.146, -15.165], [-0.052, 4.889, -15.173], [-0.04, 2.458, -14.481], [2.1, 5.983, -14.474], [4.186, 2.371, -14.473], [-2.123, 6.069, -14.475], [4.17, 2.396, -12.274], [-0.025, 2.438, -12.28], [-2.108, 6.05, -12.276], [2.086, 6.007, -12.275], [2.084, 3.599, -11.436], [6.235, 3.64, -11.436], [8.319, 0.028, -11.436], [0.002, 7.212, -11.436], [2.082, 3.611, -8.879], [6.247, 3.621, -8.879], [4.162, 7.233, -8.88], [-0.003, 7.223, -8.879], [2.08, 6.02, -8.057], [-0.01, 2.418, -8.057], [4.165, 2.409, -8.057], [-2.095, 6.03, -8.057], [2.085, 6.019, -5.5], [4.17, 2.408, -5.5], [-2.085, 6.019, -5.5], [0.0, 2.408, -5.5], [0.0, 0.0, -4.666], [-2.085, 3.612, -4.666], [4.17, 0.0, -4.666], [2.085, 3.612, -4.666], [0.0, 0.0, -2.112], [-2.085, 3.612, -2.112], [4.17, 0.0, -2.112], [2.085, 3.612, -2.112], [2.085, 6.019, -1.277], [4.17, 2.408, -1.277], [-2.085, 6.019, -1.277], [0.0, 2.408, -1.277], [2.085, 6.019, 1.277], [4.17, 2.408, 1.277], [-2.085, 6.019, 1.277], [0.0, 2.408, 1.277], [0.0, 0.0, 2.112], [-2.085, 3.612, 2.112], [4.17, 0.0, 2.112], [2.085, 3.612, 2.112], [0.0, 0.0, 4.666], [-2.085, 3.612, 4.666], [4.17, 0.0, 4.666], [2.085, 3.612, 4.666], [2.085, 6.019, 5.5], [4.17, 2.408, 5.5], [-2.085, 6.019, 5.5], [0.0, 2.408, 5.5], [-2.067, 6.022, 8.042], [4.2, 2.406, 8.051], [2.1, 6.025, 8.051], [0.012, 2.402, 8.05], [2.107, 3.607, 8.81], [0.014, 7.219, 8.89], [-2.06, 3.623, 8.887], [-4.146, 7.217, 8.886], [-2.033, 3.63, 11.422], [0.003, 7.244, 11.425], [4.198, 7.207, 11.419], [2.106, 3.632, 11.4], [4.257, 2.422, 12.349], [-0.006, 2.356, 12.358], [2.079, 6.104, 12.359], [-2.058, 6.017, 12.416], [2.132, 3.606, 13.698], [2.219, 1.12, 14.608], [4.15, 4.981, 14.607], [0.038, 4.743, 14.653], [6.247, 1.319, 14.645], [0.148, 2.308, 15.249], [4.136, 2.597, 15.26], [2.023, 6.138, 15.283], [-2.007, 5.939, 15.28], [-4.07, 7.143, 16.184], [4.162, 0.187, 16.172], [-1.922, 3.496, 16.189], [2.062, 3.776, 16.214], [6.435, 1.055, 17.164], [4.394, 4.689, 17.1], [2.042, 1.407, 17.116], [-0.034, 5.08, 17.144], [4.348, 2.296, 17.821], [2.29, 5.886, 17.853], [-0.003, 2.641, 17.826], [-2.095, 6.243, 17.872], [0.003, 0.26, 18.753], [-2.076, 3.843, 18.75], [2.295, 3.486, 18.744], [0.231, 7.123, 18.758], [2.296, 1.125, 19.608], [0.218, 4.755, 19.606], [4.201, 5.045, 19.592], [6.283, 1.429, 19.612], [0.232, 2.334, 20.368], [-1.842, 5.928, 20.384], [4.19, 2.675, 20.36], [2.114, 6.295, 20.376], [-1.867, 3.552, 21.27], [0.226, -0.054, 21.268], [2.136, 3.864, 21.265], [4.216, 0.247, 21.28], [2.126, 1.48, 22.098], [0.045, 5.076, 22.11], [4.407, 4.74, 22.09], [6.498, 1.128, 22.098]]}}], "notes_on_the_results": {"notes": ["the search could add or remove atoms at the chemical potentials given, as if from a reservoir, and the interface energy includes what that gained; had the two crystals been their only source, with pure elements left over, the same cells would give 0.29 J/m², or less if those elements reacted in turn", "the calculated gap is 0.2 to 0.4 eV narrower than the measured one"]}, "run_times": ["structure search with the learned potential PET-MAD, 2 runs (121 atoms): 866 to 1,117 s each on 16 vCPUs (AMD EPYC).", "r²SCAN relaxation in our DFT code, 2 runs (121 atoms): 122 to 153 s each on 16 vCPUs (AMD EPYC).", "r²SCAN single point in our DFT code (121 atoms): 719 s on 16 vCPUs (AMD EPYC).", "r²SCAN single point in our DFT code (121 atoms): 242 s on 16 vCPUs (AMD EPYC)."]}